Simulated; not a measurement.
{"formula": "SrCaAuSn", "space_group": "F-43m", "property": "Bader charges", "method": {"name": "r²SCAN, with Bader's analysis of the density", "program": "our DFT code", "known_error": "In our tests on over 100 crystals, our DFT code's and VASP's mean charges of an element differed by 0.01 e in the median, and by about 0.3 e at most, in perchlorates, where our DFT code's match a calculation with all the electrons."}, "notes": ["A Bader charge is not an oxidation state: in a salt it's usually smaller, and in an alloy it also counts how the atoms share the space.", "Our own script averages the atoms' charges, and gives any maximum of the density on a bond between two like atoms of a non-metal or metalloid to those atoms.", "Electrons between the atoms, as in an electride, count as an atom's unless the density has a maximum there.", "The values leave out spin–orbit coupling."], "structure": {"cell": {"a": 7.671}, "sites": [["Sr", "4a", 0, 0, 0], ["Ca", "4b", 0.5, 0.5, 0.5], ["Au", "4c", 0.25, 0.25, 0.25], ["Sn", "4d", 0.75, 0.75, 0.75]], "relaxed_in": "r²SCAN", "starting_structure": "a calculated one from the Alexandria database"}, "values": {"mean_charges_e": {"Sr": 1.34, "Ca": 1.39, "Au": -1.27, "Sn": -1.46}, "mean_basin_volumes_Å3": {"Sr": 19.3, "Ca": 15.2, "Au": 36.2, "Sn": 42.0}}, "ground_state": {"method": "r²SCAN", "program": "our DFT code", "energy_above_hull_meV_per_atom": 107, "magnetic_order": "none"}, "run_times": {"this_property": ["Our DFT code, r²SCAN single point with Bader charges (4 atoms, 12×12×12 k-mesh): 13 s on 4 vCPUs (AMD EPYC)."]}}